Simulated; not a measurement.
{"formula": "PrAgOSe", "space_group": "P4/nmm", "property": "orbital make-up of the electronic states", "method": {"name": "r²SCAN, with Löwdin's projections of the states", "program": "our DFT code", "known_error": "In our tests on 61 crystals, our DFT code and VASP agreed within 0.05 eV on a centre and 1 point on a share nine times in ten, but another choice of orbitals often changes a share by 10 to 60% of itself, and typically moves a centre by 0.1 eV, or by 0.3 for an early metal's d and 0.7 for a metal's p."}, "notes": ["Our DFT code projects the states on free atoms' orbitals, made orthogonal by Löwdin's method, and our own script averages over energy, so counts and shares are approximate.", "A shell's centre is the mean energy of the middle 80% of its filled states, over all its element's atoms, and its marks are the means around their 10% and 90% points. Its count includes its share of the bonds, so a formally empty shell has one too.", "What a shell has below the lowest energy that is counted, as in the 2s bands of N, O and F, is left out, so its count can be short.", "Energies are from the valence-band top, and states are counted down to −12 eV. A shell may have gaps between its marks, so its centre is a mean and needn't be a level. Weight in a distant band can pull a mark far out, and the centre too.", "The shares of the highest filled and the lowest empty state are means over any states that are degenerate with them. Those within 0.3 eV can differ, since a flatter band nearby can outweigh that state.", "The d shell of Pr is wide enough to take in part of the neighbours' states, so its weight in the filled states can be too high.", "These states are calculated without spin–orbit coupling, which would split Se 4p.", "The remaining notes are on the crystal's structure and ground state.", "Pr is calculated as trivalent, with its 4f electrons held in the core, so their moment and levels are left out. Its PAW file is pslibrary's, regenerated with an added f projector that was set by agreement with VASP.", "Pr's filled 4f level can really lie above the anions' bands, and narrow the gap greatly.", "r²SCAN puts Cu's and Ag's filled d levels too high, so such a compound's gap is typically 0.6 to 1.1 eV too narrow, and can close."], "caution": "Some of these results are doubtful; see the notes after them.", "values": {"filled_shells": {"Ag 4d": {"electrons_per_atom": 9.9, "centre_eV": -3.72, "lower_mark_eV": -4.8, "upper_mark_eV": -1.9}, "Pr 5d": {"electrons_per_atom": 1.3, "centre_eV": -3.3, "lower_mark_eV": -4.4, "upper_mark_eV": -1.5}, "O 2p": {"electrons_per_atom": 4.8, "centre_eV": -2.97, "lower_mark_eV": -3.9, "upper_mark_eV": -1.8}, "Se 4p": {"electrons_per_atom": 4.9, "centre_eV": -2.34, "lower_mark_eV": -4.7, "upper_mark_eV": -0.6}}, "shares_within_0.3_eV_of_the_valence_band_top_percent": {"Se 4p": 72, "Ag 4d": 17, "O 2p": 6, "Pr 5d": 3, "the rest": 2}, "shares_within_0.3_eV_of_the_conduction_band_bottom_percent": {"Se 4p": 27, "Pr 5d": 4, "O 2p": 2, "Ag 4d": 1, "the rest": 67}, "shares_of_the_highest_filled_state_percent": {"Se 4p": 73, "Ag 4d": 16, "O 2p": 8, "Pr 5d": 2, "the rest": 1}, "shares_of_the_lowest_empty_state_percent": {"Se 4p": 23, "Pr 5d": 3, "the rest": 74}}, "structure": {"origin_choice": 2, "cell": {"a": 4.095, "c": 9.449}, "sites": [["Ag", "2a", 0.75, 0.25, 0], ["Pr", "2c", 0.25, 0.25, 0.3733], ["O", "2b", 0.75, 0.25, 0.5], ["Se", "2c", 0.25, 0.25, 0.8012]], "relaxed_in": "r²SCAN", "starting_structure": "a calculated one, made by putting other elements into a structure from the Materials Project or the Crystallography Open Database and relaxing it with the learned potential PET-OMat"}, "ground_state": {"method": "r²SCAN", "program": "our DFT code", "energy_above_hull_meV_per_atom": 0, "magnetic_order_without_4f_moments": "none"}, "notes_on_the_results": {"notes": ["The rest of the states lies in shells that aren't named, such as most elements' outer s, or in no orbital, as between the atoms. At the conduction-band bottom it is so large that the named shells are a poor description. Most metals' empty p shells aren't projected on, so their neighbours' counts and shares take in part of that weight."]}, "run_times": {"this_property": ["Our DFT code, r²SCAN single point with density of states (8 atoms, 108 k-points, 1,176-point k-mesh for the density of states): 13 s on 16 vCPUs (Intel Xeon)."]}}